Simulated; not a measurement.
{"formula": "MnTeSe4", "space_group": "C2/m", "property": "lattice thermal conductivity", "of": {"temperature_K": 600}, "method": {"name": "the phonons' Boltzmann equation with three-phonon, four-phonon and isotope scattering but none by electrons or spins, and wave-like tunnelling between branches, on forces from r²SCAN+rVV10", "program": "The DFT code, phono3py 4.13 and FourPhonon 1.3, with our own scripts for the force constants", "known_error": "In our test on six metals, against the lattice's part in published calculations that have the electrons' scattering, three came within 15% and three were about 2 to 4 times too high, and four carbides and nitrides that we checked for their high values were 4 to 9 times too high."}, "notes": ["The crystal is taken as perfectly ordered, and any mixing of its elements on one kind of site, as in a solid solution, would usually lower the conductivity, and greatly if their masses differ widely.", "The conductivity is a mean over directions, for the perfect lattice as it is at 0 K, whether or not that survives to this temperature.", "The force constants were fitted to the forces in 244 randomly displaced supercells, without the long-range forces of Born charges, which need a gap.", "Across weak bonds the value is the least sure: in three layered crystals, other random supercells moved it by 11 to 24%, and the ratio of the best direction to the worst by up to 37%.", "The forces are those of the ferromagnetic state that was calculated, at 0 K. Heat that the spins carry is left out, and so is their scattering of phonons. That scattering would lower the lattice's part, above all where the spins are disordered.", "The strongest bonds set the cubic forces' share, which says little of a loosely held atom.", "The carriers' medians are weighted by the heat that each mode carries, and that of the free path needn't be the product of the other two. These medians follow whichever modes still carry the heat, so more scattering can raise them.", "The carriers' speed along a direction is only its part that way, and the figures that name no direction are of the mean.", "Branches are counted from the lowest at each wavevector.", "The phonons' mesh has 2,090 wavevectors, and a listed mode's share of the heat is that of all its equivalent wavevectors together. The modes nearest Γ also stand for the longer waves that the mesh misses, so their shares, and those of the lowest frequencies, depend on the mesh.", "Tunnelling between branches is in the conductivity, and is left out of the shares of the heat and of the medians.", "An element's sites are numbered in the order in which the structure lists them.", "The heat capacity and the diffusivity too are the vibrations' alone.", "The supercells' electrons are smeared by 0.2 eV, which weakens any anomaly that comes from the Fermi surface.", "Wavevectors q are in the reciprocal axes of the conventional cell.", "The values leave out spin–orbit coupling.", "The remaining notes are on the crystal's structure and ground state.", "Without a U, r²SCAN+rVV10 can turn an insulating sulfide or selenide with moments into a metal, as r²SCAN did GaV₄S₈ in our tests, though most such metals had no gap in HSE06 either.", "r²SCAN+rVV10 can give a metal moments that are too large, or that the real one lacks, and can choose the wrong order."], "structure": {"cell": {"a": 13.494, "b": 3.736, "c": 6.57, "beta": 118.49}, "sites": [["Mn", "2a", 0, 0, 0], ["Te", "2d", 0, 0.5, 0.5], ["Se", "4i", 0.1319, 0, 0.8286], ["Se", "4i", 0.377, 0, 0.7373]], "relaxed_in": "r²SCAN+rVV10", "starting_structure": "a calculated one from the Alexandria database"}, "values": {"conductivity_W_per_m_K": 2.5, "conductivity_by_axis_W_per_m_K": {"a": 1.1, "b": 3.8, "c": 3.2}, "principal_conductivities_W_per_m_K": [0.51, 3.2, 3.8], "isotopically_pure_conductivity_W_per_m_K": 2.5, "conductivity_in_100_nm_grains_W_per_m_K": 2.0, "conductivity_by_axis_within_one_100_nm_grain_W_per_m_K": {"a": 0.85, "b": 3.2, "c": 2.5}, "frequency_below_which_heat_is_carried_in_100_nm_grains_cm-1": {"50%": 54, "90%": 121}, "percent_of_heat_by_the_lowest_three_branches_in_100_nm_grains": 64, "lattice_thermal_diffusivity_mm2_per_s": 1.5, "isochoric_heat_capacity_MJ_per_m3_K": 1.69, "heat_carriers": {"median_free_path_nm": 14, "median_speed_km_per_s": 2.0, "median_lifetime_ps": 5.6, "percent_of_heat_capacity_that_carries_half_the_heat": 2.7}, "heat_carriers_along_the_best_direction": {"median_speed_km_per_s": 1.6, "median_lifetime_ps": 5.0, "percent_of_heat_capacity_that_carries_half_the_heat": 2.4}, "heat_carriers_along_the_worst_direction": {"median_speed_km_per_s": 0.88, "median_lifetime_ps": 16, "percent_of_heat_capacity_that_carries_half_the_heat": 0.27}, "frequency_below_which_heat_is_carried_cm-1": {"50%": 46, "90%": 103}, "percent_of_heat_by_frequency_cm-1": {"0 to 20": 14, "20 to 40": 27, "40 to 60": 24, "60 to 80": 16, "80 to 100": 8, "100 to 120": 2, "120 to 140": 2, "140 to 160": 2, "over 160": 4}, "percent_of_heat_by_branch": {"1": 15, "2": 25, "3": 30, "4": 12, "5": 7, "6": 2, "7 to 18": 9}, "modes_that_carry_the_most_heat": [{"branch": 3, "at": "q = (0, 0, 1/11)", "equivalent_wavevectors": 2, "frequency_cm-1": 19, "speed_km_per_s": 3.9, "lifetime_ps": 64, "percent_of_heat": 2.2}, {"branch": 3, "at": "q = (1/5, 1/19, −1/11)", "equivalent_wavevectors": 4, "frequency_cm-1": 27, "speed_km_per_s": 3.9, "lifetime_ps": 30, "percent_of_heat": 1.7}, {"branch": 3, "at": "q = (0, 1/19, 1/11)", "equivalent_wavevectors": 4, "frequency_cm-1": 28, "speed_km_per_s": 4.0, "lifetime_ps": 22, "percent_of_heat": 1.3}, {"branch": 3, "at": "q = (1/5, 0, −1/11)", "equivalent_wavevectors": 2, "frequency_cm-1": 21, "speed_km_per_s": 4.0, "lifetime_ps": 34, "percent_of_heat": 1.2}, {"branch": 2, "at": "q = (1/5, 0, −1/11)", "equivalent_wavevectors": 2, "frequency_cm-1": 10, "speed_km_per_s": 2.2, "lifetime_ps": 110, "percent_of_heat": 1.2}, {"branch": 3, "at": "q = (1/5, 1/19, 0)", "equivalent_wavevectors": 4, "frequency_cm-1": 23, "speed_km_per_s": 3.7, "lifetime_ps": 22, "percent_of_heat": 1.1}, {"branch": 3, "at": "q = (0, 1/19, 0)", "equivalent_wavevectors": 2, "frequency_cm-1": 19, "speed_km_per_s": 4.1, "lifetime_ps": 31, "percent_of_heat": 1.1}, {"branch": 2, "at": "q = (1/5, 1/19, 0)", "equivalent_wavevectors": 4, "frequency_cm-1": 13, "speed_km_per_s": 2.2, "lifetime_ps": 44, "percent_of_heat": 0.8}], "heat_capacity_weighted_anharmonic_linewidth_percent_of_frequency": 3.9, "cubic_forces_at_classical_thermal_displacements_percent_of_harmonic": 26, "four_phonon_percent_of_heat_carrying_phonons_scattering": 13, "tunnelling_percent_of_conductivity": 5}, "ground_state": {"method": "r²SCAN+rVV10", "program": "dft", "energy_above_hull_meV_per_atom": 50, "magnetic_order": "ferromagnetic"}, "notes_on_the_results": {"notes": ["The direction of the lowest principal value lies along the normal to b and c.", "In r²SCAN+rVV10 the crystal has no gap, or one of under 0.1 eV. Heat that electrons carry, which is most of a good metal's, is left out, and so is their scattering of phonons. In our test, InAs, InSb and black phosphorus, whose calculated gaps are under 0.1 eV, came within 13% of their measured conductivities. Cu, TiC and θ-TaN came within 15% of the lattice's part in published calculations that have that scattering, but W was 4 times as high. Al was about 2 to 3.5 times as high as published even without it. TiN, HfN, TaC and NbC, which were checked for their high values, were 4 to 9 times as high as published lattice parts.", "The conductivity would be 17% higher without four-phonon scattering, and 5% lower in the relaxation-time approximation.", "Our own correction for the longest sound waves, which phono3py's mesh samples poorly, gives 7% of the conductivity.", "The grains' walls are taken to scatter every phonon. The conductivity in grains includes 0.13 W/(m K) of tunnelling, which was calculated again with the walls' scattering added to the modes' widths. The values by axis within one grain include tunnelling.", "Tunnelling isn't calculated again for the mean values without four-phonon scattering and with one isotope of each element, but is held at 0.13 W/(m K).", "By the fitted force constants, the lowest optical mode at Γ is 65 cm⁻¹, with 66% of its kinetic energy on Se (41% on Se2 and 25% on Se1), 22% on Te and 12% on Mn; and the lowest mode of the waves that double the cell, at q = (1, 0, 1/2), is 17 cm⁻¹, with 60% of its kinetic energy on Se (42% on Se1 and 17% on Se2) and 40% on Te. Under 40 cm⁻¹ the fit can be off by tens of cm⁻¹, and can hide a weak instability. A mode can be low because its atoms are heavy, so these shares needn't show which atom is held most loosely.", "A separate calculation of its harmonic spectrum, by frozen waves, found no imaginary mode at its own wavevectors."]}, "run_times": {"this_property": ["Drawing of randomly displaced supercells: 2 s on 4 vCPUs (AMD EPYC).", "r²SCAN+rVV10 single point, 248 runs (spin-polarised): from 17 s (18 atoms, 48 k-points) to 89 s (30 atoms, 60 k-points) on 16 vCPUs (AMD EPYC), summing to 2.8 h.", "phono3py and FourPhonon, phonon Boltzmann transport with three-phonon scattering and randomly sampled four-phonon processes, after a fit of force constants to given forces (6 atoms, 2,090 three-phonon q-points): 5.2 min on 16 vCPUs (AMD EPYC).", "Together these used 46 vCPU-hours."]}}